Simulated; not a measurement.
{"formula": "Fe2VSi", "space_group": "Fm-3m", "property": "surface energy and work function", "of": {"face": "(1 0 0)", "termination": "half a plane of Fe, with VSi at 1.37 Å beneath it as cut"}, "method": {"name": "r²SCAN on a slab", "program": "dft", "known_error": "In our r²SCAN tests on four faces of Fe and Ni, work functions were 0.25 to 1.0 eV too low, and Fe's mean surface energy matched measurement; other magnets' are untested."}, "notes": ["The slab was started in the crystal's magnetic order, and no other was tried at the face.", "The surface stress is rough: in our test on one face of a metal, it went from 0.8 to 1.9 N/m with the mesh and the thickness.", "The moments are sizes, for each element's outermost atoms, however deep those lie. Each is within a sphere whose radius is about 0.4 of its atom's shortest bond, so a change in that bond at the face changes the value by that alone.", "The cut leaves half of one plane on each side, and a face that ends in a whole plane can have very different values.", "The cut breaks 24.7 Fe–Fe (2.75 to 2.85 Å), 24.7 Fe–Si (2.44 Å), 24.7 Fe–V (2.44 Å) and 12.3 V–Si (2.75 Å) bonds per nm², for the two new faces together.", "The slab is bare and stoichiometric. A learned potential (PET-OMat) chose its cut and starting positions, from which r²SCAN relaxed it. A reconstruction may have been missed, and no other thickness was tried.", "The remaining notes are on the crystal's structure and ground state.", "r²SCAN can give a metal moments that are too large, or that the real one lacks, and can choose the wrong order."], "caution": "The crystal's structure or ground state is in some doubt; see the notes after the results.", "structure": {"cell": {"a": 5.629}, "sites": [["Fe", "8c", 0.25, 0.25, 0.25], ["V", "4a", 0, 0, 0], ["Si", "4b", 0.5, 0.5, 0.5]], "relaxed_in": "r²SCAN", "starting_structure": "a calculated one from the Materials Project", "slab": {"atoms": 32, "thickness_A": 11.0, "surface_cell": {"a": 5.69, "b": 5.69, "gamma": 90.0}}}, "values": {"surface_energy_J_per_m2": 3.07, "work_function_eV": 4.21, "tensile_surface_stress_averaged_over_directions_N_per_m": 3.4, "outer_atoms_move_out_from_slab_middle_A": {"Fe": -0.05}, "moment_within_spheres_of_topmost_atoms_μB": {"Fe": 2.69}, "their_moment_within_spheres_in_the_crystal_μB": {"Fe": 1.45}}, "ground_state": {"method": "r²SCAN", "program": "dft", "energy_above_hull_meV_per_atom": 0, "magnetic_order": "antiferromagnetic"}, "notes_on_the_results": {"notes": ["Another cut of this face gives 2.74 J/m², as the mean of its two sides.", "Another cut of this face gives 2.97 J/m².", "The remaining notes are on the crystal's structure and ground state.", "In its magnetic order, a distortion strains the crystal by up to 2.4%, which is averaged out in the structure that is given."]}, "run_times": {"this_property": ["The learned potential PET-OMat, first guess at the structure, which DFT may not use (8 atoms): 10 s on 4 vCPUs (AMD EPYC).", "The learned potential PET-OMat, screening and relaxations of candidate slabs, 3 runs (at most 96 atoms): from 47 s (1 face) to 76 s (7 faces) on 16 vCPUs, summing to 2.9 min.", "r²SCAN relaxation in a fixed cell, 6 runs (spin-polarised, cell with vacuum): from 17 s (16 atoms, 81 k-points, 5 steps) to 5.9 min (64 atoms, 27 k-points, 8 steps) on 16 vCPUs (AMD EPYC), summing to 13 min.", "r²SCAN single point, 11 runs (spin-polarised): from 21 s (8 atoms, 2,352 k-points) to 3.9 min (64 atoms, 56 k-points, cell with vacuum) on 16 vCPUs (AMD EPYC), summing to 16 min.", "Together these used 8.4 vCPU-hours.", "These runs were for 6 cuts of its faces together."]}}